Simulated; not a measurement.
{"formula": "BaMgO2", "space_group": "P3_121", "property": "Seebeck coefficient against doping and temperature", "of": {"carriers": "holes"}, "method": {"name": "Boltzmann equation at a constant relaxation time, on HSE06's bands with spin–orbit coupling, as our own script fitted them to its levels and r²SCAN's", "program": "The DFT code and BoltzTraP2 26.3.1", "known_error": "In our only tests with gaps over 1 eV in r²SCAN, on three oxides and TiCoSb, whose gaps reach 2.2 eV, it fell short of all 14 measured coefficients, typically by a third."}, "notes": ["BoltzTraP2 interpolated the bands from 55 k-points that symmetry leaves distinct, and misses further points near the edges by about 3 meV.", "Each mass is that of one parabolic band with as many holes and the same conductivity or Seebeck coefficient.", "The values without an axis are for grains of all orientations side by side.", "While one sign of carrier conducts, the coefficient depends on how the relaxation time changes with energy, and not on its length. The second set of values has scattering in proportion to the density of states, which in doped crystals missed measurements by more, nearly always falling short, and sometimes had the wrong sign.", "Doping only moves the Fermi level in the static crystal's bands, which is crude at 10²¹ per cm³. Phonon drag and polarons are left out, and whether the crystal can be so doped or so heated isn't calculated.", "The remaining notes are on the crystal's structure and ground state.", "The gap in r²SCAN is typically 20 to 30% too narrow, by our tests."], "caution": "Some of these results are doubtful; see the notes after them.", "values": {"net_doping_per_cm3": [1e+18, 1e+19, 1e+20, 1e+21], "seebeck_coefficient_microvolt_per_K": {"300 K": [773, 575, 377, 180], "600 K": [832, 633, 435, 237], "900 K": [866, 668, 470, 272]}, "seebeck_coefficient_with_scattering_by_density_of_states_microvolt_per_K": {"300 K": [740, 541, 344, 161], "600 K": [820, 622, 423, 228], "900 K": [855, 657, 458, 260]}, "seebeck_coefficient_by_axis_microvolt_per_K": {"a": {"300 K": [772, 574, 376, 179], "600 K": [832, 634, 435, 237], "900 K": [868, 670, 472, 274]}, "c": {"300 K": [774, 576, 378, 182], "600 K": [831, 633, 435, 236], "900 K": [864, 666, 467, 269]}}, "conductivity_over_relaxation_time_1e18_per_ohm_m_s": {"300 K": [0.0034, 0.034, 0.33, 3.0], "600 K": [0.0022, 0.022, 0.22, 2.0], "900 K": [0.0016, 0.016, 0.16, 1.6]}, "conductivity_over_relaxation_time_by_axis_1e18_per_ohm_m_s": {"a": {"300 K": [0.0027, 0.027, 0.26, 2.3], "600 K": [0.0017, 0.017, 0.17, 1.6], "900 K": [0.0013, 0.013, 0.13, 1.2]}, "c": {"300 K": [0.0048, 0.048, 0.48, 4.3], "600 K": [0.0031, 0.031, 0.31, 2.9], "900 K": [0.0023, 0.023, 0.23, 2.2]}}, "fermi_level_below_the_valence_band_top_eV": {"300 K": [-0.18, -0.12, -0.06, 0.0], "600 K": [-0.42, -0.3, -0.18, -0.05], "900 K": [-0.66, -0.48, -0.3, -0.12]}, "conductivity_mass_in_electron_masses": {"300 K": [8.3, 8.3, 8.4, 9.4], "600 K": [13, 13, 13, 14], "900 K": [17, 17, 17, 18]}, "seebeck_mass_in_electron_masses": {"300 K": [8.7, 8.7, 8.7, 8.1], "600 K": [6.9, 6.9, 6.8, 6.6], "900 K": [6.0, 6.0, 6.0, 5.8]}, "highest_power_factor_over_relaxation_time_1e10_W_per_m_K2_s": {"300 K": 9.7, "600 K": 11, "900 K": 12}, "doping_at_that_power_factor_per_cm3": {"300 K": 9e+20, "600 K": 1e+21, "900 K": 1e+21}, "seebeck_coefficient_at_that_power_factor_microvolt_per_K": {"300 K": 187, "600 K": 237, "900 K": 272}, "gap_of_these_bands_eV": 4.7}, "structure": {"cell": {"a": 5.901, "c": 6.753}, "sites": [["Ba", "3a", 0.3453, 0, "1/3"], ["Mg", "3b", 0.4248, 0, "5/6"], ["O", "6c", 0.1308, 0.702, 0.9599]], "relaxed_in": "r²SCAN", "starting_structure": "a calculated one from the Materials Project"}, "ground_state": {"method": "r²SCAN", "program": "dft", "energy_above_hull_meV_per_atom": 55, "magnetic_order": "none"}, "notes_on_the_results": {"notes": ["The holes are so heavy that they may hop rather than move in bands, which the calculation assumes.", "The bands are r²SCAN's, corrected by a fit to HSE06's own levels at 48 k-points. Near the edges the fit misses a point that is left out of it by about 2 meV, on average.", "The bands have a gap of 4.70 eV, against a gap of 3.79 eV in r²SCAN with spin–orbit coupling.", "Within 0.3 eV of their top, the valence bands have maxima at M (3 valleys), at A (one valley, 0.01 eV lower), at a point near k = (0, 0.18, 0.15) (6 valleys, in one spin–orbit branch, 0.11 eV lower), at Γ (one valley, 0.19 eV lower) and further off at other points. Here k is in the reciprocal axes of the conventional cell. Valleys with a barrier of under 15 meV between them count as one. Where the coupling parts the spins, a valley that is named for a point may lie beside it.", "The highest power factor is sought among the dopings of 10¹⁷ to 10²¹ per cm³ that give the coefficient the carriers' own sign, and leave the Fermi level within 0.5 eV of the gap. At 600 and 900 K it is still rising at one of those limits."]}, "run_times": {"this_property": ["r²SCAN+SOC single point with band energies, 6 runs (12 atoms, 4×4×4 k-mesh): from 7 s (bands at 9 k-points) to 24 s (bands at 48 k-points) on 16 vCPUs, summing to 78 s.", "Gaussian-process model of a hybrid's correction to the bands, 3 runs: 1 to 2 s each on 4 vCPUs (AMD EPYC), summing to 5 s.", "HSE06+SOC single point with band energies, 2 runs (12 atoms, 18 k-points, light settings): 2.5 min (bands at 23 k-points) and 8.2 min (bands at 19 k-points) on 16 vCPUs.", "BoltzTraP2, band interpolation and Boltzmann transport (12 atoms, 30 bands, 55 irreducible k-points): 11 s on 4 vCPUs (AMD EPYC).", "BoltzTraP2, band interpolation and search for valleys (12 atoms, 30 bands, 55 irreducible k-points): 3 s on 4 vCPUs (AMD EPYC).", "Together these used 3.2 vCPU-hours."]}}